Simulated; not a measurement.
{"formula": "CaPd2Ag10", "space_group": "Fmmm", "property": "orbital make-up of the electronic states", "method": {"name": "r²SCAN, with Löwdin's projections of the states", "program": "our DFT code", "known_error": "In our tests on 61 crystals, our DFT code and VASP agreed within 0.05 eV on a centre and 1 point on a share nine times in ten, but another choice of orbitals often changes a share by 10 to 60% of itself, and typically moves a centre by 0.1 eV, or by 0.3 for an early metal's d and 0.7 for a metal's p."}, "notes": ["Our DFT code projects the states on free atoms' orbitals, made orthogonal by Löwdin's method, and our own script averages over energy, so counts and shares are approximate.", "A shell's centre is the mean energy of the middle 80% of its filled states, over all its element's atoms, and its marks are the means around their 10% and 90% points. Its count includes its share of the bonds, so a formally empty shell has one too.", "Energies are from the Fermi level, and states are counted down to −12 eV. A shell may have gaps between its marks, so its centre is a mean and needn't be a level. Weight in a distant band can pull a mark far out, and the centre too.", "Densities of states are of both spins, and are converged to about 5%, except beside narrow peaks and in dips. Those at the Fermi level are averaged over about 0.1 eV, so beside a steep edge they take in its tail.", "The empty d shell of Ca is projected on for the shares, and not for the counts.", "The d shell of Ca is wide enough to take in part of the neighbours' states, so its weight at the Fermi level can be too high."], "caution": "Some of these results are doubtful; see the notes after them.", "structure": {"cell": {"a": 5.449, "b": 13.143, "c": 13.438}, "sites": [["Ca", "4a", 0, 0, 0], ["Pd", "8e", 0.25, 0.25, 0], ["Ag", "8d", 0.25, 0, 0.25], ["Ag", "16m", 0, 0.1093, 0.3921], ["Ag", "16m", 0, 0.1781, 0.172]], "relaxed_in": "r²SCAN", "starting_structure": "a calculated one from the Alexandria database"}, "values": {"filled_shells": {"Pd 4d": {"electrons_per_atom": 9.5, "centre_eV": -2.41, "lower_mark_eV": -4.9, "upper_mark_eV": -1.1}, "Ag 4d": {"electrons_per_atom": 9.9, "centre_eV": -4.72, "lower_mark_eV": -6.0, "upper_mark_eV": -3.3}}, "states_at_the_fermi_level_per_eV_per_atom": 0.3, "mean_states_per_eV_per_atom_in_ranges_from_the_fermi_level": {"−1.5 to 0 eV": 0.39, "−0.3 to 0 eV": 0.28, "0 to 0.3 eV": 0.31, "0 to 1.5 eV": 0.32}, "shares_at_the_fermi_level_percent": {"Pd 4d": 14, "Ag 4d": 11, "Ca 3d": 8, "the rest": 67}, "states_at_the_fermi_level_per_eV_per_atom_of_its_element": {"Ca 3d": 0.32, "Pd 4d": 0.27, "Ag 4d": 0.043}}, "ground_state": {"method": "r²SCAN", "program": "our DFT code", "energy_above_hull_meV_per_atom": 56, "magnetic_order": "none"}, "notes_on_the_results": {"notes": ["Within 1.5 eV of the Fermi level the density of states, per eV and atom and averaged over about 0.1 eV, is highest (0.74) at −1.10 eV. Within 1.5 eV of the Fermi level it is lowest (0.28) at −0.15 eV.", "The rest of the states lies in shells that aren't named, such as most elements' outer s, or in no orbital, as between the atoms. At the Fermi level it is so large that the named shells are a poor description. Most metals' empty p shells aren't projected on, so their neighbours' counts and shares take in part of that weight."]}, "run_times": {"this_property": ["Our DFT code, r²SCAN single point with density of states, 2 runs (13 atoms, 8×8×8 k-mesh, 14×14×14 k-mesh for the density of states): 73 to 92 s each on 16 vCPUs.", "Of these, the runs added for the analysis of the shells (methods run: r²SCAN) used 19 vCPU-minutes.", "Of these, the runs added for the analysis of the Fermi level (methods run: r²SCAN) used 25 vCPU-minutes.", "A calculation may also rest on runs that weren't added for it."]}}